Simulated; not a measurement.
{"formula": "NaPtPuO6", "space_group": "P-31c", "property": "magnetic ordering temperature, exchange couplings and magnons", "method": {"name": "r²SCAN fit to collinear orders' energies, with a classical Monte Carlo", "program": "The DFT code and UppASD 6.0.2", "known_error": "Our tests had too few crystals with such spins to give its error."}, "notes": ["These values belong to the calculated collinear order, which may well not be the real one, and another order would have others.", "The couplings are from the energies of collinear orders, with the relaxed crystal held. 10 runs were made, in cells of up to 36 atoms. The k-meshes have 24 to 48 points.", "The Curie–Weiss temperature is much rougher than an ordering temperature, and can have the wrong sign where couplings compete.", "With the same couplings, quantum spins S would have mean-field and Curie–Weiss temperatures (S + 1)/S times as large as these classical ones.", "The remaining notes are on the crystal's structure and ground state.", "A partly filled 5f shell has several states in r²SCAN, and a calculation can end in one that is up to 0.1 eV per atom above the lowest, with another gap and another ranking of the magnetic orders.", "r²SCAN puts the filled 5f levels of plutonium too high and the empty ones too low, so the real gap may be much wider than r²SCAN's, as it was by 1.5 to 2 eV in our tests of three dioxides.", "With spin–orbit coupling a gap in r²SCAN is usually too narrow, so it needn't be nearer the real one than the gap without.", "r²SCAN can choose the wrong magnetic order, or give one to a crystal that really has none."], "caution": "Some of these results are doubtful; see the notes after them.", "structure": {"cell": {"a": 5.227, "c": 10.336}, "sites": [["Na", "2b", 0, 0, 0], ["Pt", "2c", "1/3", "2/3", 0.25], ["Pu", "2d", "2/3", "1/3", 0.25], ["O", "12i", 0.0017, 0.3543, 0.1443]], "relaxed_in": "r²SCAN", "starting_structure": "a calculated one from the Alexandria database"}, "values": {"curie_temperature_K": null}, "ground_state": {"method": "r²SCAN", "program": "dft", "energy_above_hull_meV_per_atom": 110, "magnetic_order": "ferromagnetic", "kind_of_order_is_decided_in_this_method": false}, "notes_on_the_results": {"notes": ["Because of the f moments of Pu, none of the figures below is given as a value.", "They are fitted to E = −Σ J e·e over pairs of unit vectors, so a positive J favours parallel spins. There are 3 couplings, out to 7.9 Å, which take in those of longer bonds. The fit misses the energies by 0.00 meV per spin, where those energies span 0.17 meV per spin. The spins are Pu 1.0 μB, as their shares of the net moment when all are parallel. Spin–orbit coupling is left out, and the functional describes the f moments of Pu badly, so what follows may be far from the truth.", "The chief couplings in meV, each with the first atom's number of such neighbours: Pu–Pu +0.04 (6 at 5.23 Å), 0.00 (6 at 5.98 Å), 0.00 (6 at 7.95 Å).", "All of one atom's couplings add up to: Pu +0.25 meV.", "In the model this order is stable against every small turn, so no spiral, canting or other order lies lower.", "In a classical Monte Carlo (UppASD) it orders at 0.61 K, against 0.97 K in mean field. The Curie–Weiss temperature is +0.97 K for these classical spins.", "Magnons, by UppASD's linear spin-wave theory without anisotropy: their band is 0.75 meV wide, and the stiffness D of ħω = Dq² is 1.4 meV Å², the geometric mean of three principal values that run from 0.22 to 3.3. That is an exchange stiffness A of 0.00 pJ/m.", "The remaining notes are on the crystal's structure and ground state.", "The ground state's moments on plutonium are the spins alone, without the orbital moments that spin–orbit coupling brings. The real moments on plutonium, and their order, may be quite different, or they may vanish.", "The magnetic order is undecided, since the lowest states are too close to rank with confidence."]}, "run_times": {"this_property": ["r²SCAN single point, 2 runs (18 atoms, 48 k-points, spin-polarised): 36 to 65 s each on 4 vCPUs (Intel Xeon).", "r²SCAN single point, 8 runs (36 atoms, spin-polarised): from 20 s to 1.8 min (both of those: 24 k-points) on 16 vCPUs, summing to 4.8 min.", "UppASD, classical Heisenberg Monte Carlo temperature scan with the model's ground state and spin waves (2 spins and 18 couplings per cell, supercells of some thousands of spins): 21 s on 16 vCPUs (Intel Xeon).", "Together these used 88 vCPU-minutes."]}}